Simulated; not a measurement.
{"formula": "CuPdSbS3", "space_group": "P2_12_12_1", "property": "point defect", "of": {"defect": "Te on Sb's site"}, "method": {"name": "HSE06 supercell at one k-point, with the atoms held where r²SCAN left them after a search in PBEsol, and corrected for its size", "program": "VASP 6.6.1, with our DFT code for the band gap and the permittivities, and pydefect 0.10.1 for the correction"}, "notes": ["Charges from +1 to −3 were calculated, in a supercell of 96 atoms whose images lie 12.6 Å apart. There, at one mean-value k-point, away from Γ, VASP relaxed 20 defect structures with PBEsol, and then, with r²SCAN, the best at each charge that the defect held. A relaxation stops, often at its first step in the second functional, once it is predicted to gain under 4 meV more in the first or 8 meV in the second, and that gain is counted. One that runs out of steps may have up to 50 meV left. The size correction (after Kumagai and Oba) uses a static permittivity of 20 to 29 by axis.", "Only the nearest neighbours are listed, so longer bonds may be left out.", "The remaining notes are on the crystal's structure and ground state.", "r²SCAN puts Cu's and Ag's filled d levels too high, so such a compound's gap is typically 0.6 to 1.1 eV too narrow, and can close."], "caution": "Some of these results are doubtful; see the notes after them.", "values": {"host_band_gap_eV": 1.34, "stable_charges": [1, 0, -1], "transition_levels": [{"charges": "+1/0", "above_valence_band_eV": 0.95, "below_conduction_band_eV": 0.39}, {"charges": "0/-1", "above_valence_band_eV": 0.95, "below_conduction_band_eV": 0.39}]}, "structure": {"cell": {"a": 5.013, "b": 7.557, "c": 12.714}, "sites": [["Cu", "4a", 0.0266, 0.1184, 0.4361], ["Pd", "4a", 0.0059, 0.6303, 0.7508], ["Sb", "4a", 0.0417, 0.1241, 0.1278], ["S", "4a", 0.2203, 0.1284, 0.9134], ["S", "4a", 0.2284, 0.6295, 0.9161], ["S", "4a", 0.2491, 0.379, 0.7054]], "relaxed_in": "r²SCAN", "starting_structure": "a calculated one from the Open Quantum Materials Database"}, "ground_state": {"method": "r²SCAN", "program": "our DFT code", "energy_above_hull_meV_per_atom": 0, "magnetic_order": "none"}, "notes_on_the_results": {"notes": ["VASP then ran HSE06 on four of the defect's structures and on the perfect cell, with the atoms held. Those are the states that were stable in r²SCAN or might become so, and the hybrid hasn't tested any other charge. The valence-band top is the perfect cell's highest level, moved by r²SCAN's step from its k-point to the true top, and the gap of 1.3 eV is HSE06's by our DFT code. These values leave out spin–orbit coupling, which narrows the ground state's gap by 0.03 eV.", "As the Fermi level rises through the gap, the defect's charge goes from +1 to 0, then −1. (+1/0) lies 0.95 eV above the valence-band top and 0.39 eV below the conduction-band bottom. (0/−1) lies 0.95 eV above the valence-band top and 0.39 eV below the conduction-band bottom.", "Counting from the valence-band top, the study from r²SCAN's energies, in the same gap, has (+1/0) at 0.89 eV; (0/−1) at 0.98 eV.", "At a charge of +1, it has 4 S at 2.49 to 2.85 Å, where Sb had 4 S at 2.52 to 2.87 Å. At a charge of 0, with one unpaired electron and 61% of the atoms' spin on one Te and one S, it has 4 S at 2.51 to 2.97 Å, where Sb had 4 S at 2.52 to 2.87 Å, and lies 0.3 Å off the site. At a charge of −1, it has 2 S at 2.48 to 2.60 Å and 1 Pd at 3.00 Å, where Sb had 4 S at 2.52 to 2.87 Å (of which 2 S are now 3.10 to 3.16 Å away), and lies 0.5 Å off the site.", "At a charge of +1, HSE06 leaves a force of 0.9 eV/Å, net of any in the perfect cell, on an atom, so that state might gain up to some tenths of an eV by relaxing.", "The charge 0 is stable by only 0.01 eV, which is within this method's error, so it may not be stable at all."], "on_the_method": {"known_error": "Twenty donors' levels were 0.13 eV from measured ones on average, but the eight deeper than 0.1 eV were 0.3 off and the worst 1.2."}}, "run_times": {"this_property": ["Our DFT code, r²SCAN single point (24 atoms, 24 k-points): 25 s on 4 vCPUs (Intel Xeon 6975P-C).", "Our DFT code, HSE06 single point with band energies (24 atoms, 54 k-points, bands at 3 k-points): 5.2 min on 32 vCPUs (Intel Xeon).", "Our DFT code, r²SCAN single point with band energies (24 atoms, 48 k-points, bands at 4 k-points): 47 s on 4 vCPUs (Intel Xeon).", "Our DFT code, r²SCAN DFPT Γ-point phonons, permittivity and Born charges with their ground state (24 atoms, 96 k-points, further k-points of its own for the field's response): 9.1 min on 16 vCPUs (Intel Xeon).", "pydefect, finite-size charge corrections, 29 runs: 2 to 4 s each on 4 vCPUs, summing to 72 s.", "Its runs, timed or not, include those on the perfect crystal, and the semilocal search for the defect's structures."]}}